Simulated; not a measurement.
{"formula": "Sc2RuRh", "space_group": "Fm-3m", "property": "optical response and colour of a metal", "method": {"name": "r²SCAN", "program": "dft", "known_error": "In our tests on 21 metals, its reflectance near 633 nm missed the measured one by 4 percentage points in the median, but by 19 to 28 in copper, TiN and AuAl₂, and in an earlier test by 38 in VN."}, "notes": ["The spectrum is that of independent particles, without local fields or spin–orbit coupling. The free electrons' damping isn't calculated, but taken as 0.1 eV. The transitions between bands are smeared by 0.1 eV, and their lifetimes, which would smooth peaks and dips, are left out.", "A reflectance is a flat surface's at normal incidence, and the colour is that of its mirror reflection in daylight. They and ε are means over polarisations. The film is free-standing and has that mean ε, and the sunlight is AM1.5G. The sphere is far smaller than the wavelength, and a value for a range is a mean over photon energy. The dip is the lowest clear local minimum from 390 to 750 nm, and its place is only rough.", "The lowest plasmon is taken as the first energy at which ε₁ rises through zero with an ε₂ under 2, or under 5 if that zero is sharp. The strongest peak of energy loss can lie far higher. Over 8 eV ε₁ often grazes zero, so the plasmon can be many eV wide, and another zero could have counted. Its energy hasn't been tested against measurement."], "values": {"unscreened_plasma_energy_of_free_electrons_eV": 6.46, "lowest_plasmon_eV": 10.9, "interband_onset_eV": null, "reflectance_percent": {"450 nm": 37, "550 nm": 39, "633 nm": 50, "650 nm": 53}, "permittivity_at_633_nm": {"ε1": -3.0, "ε2": 11}, "dip_in_reflectance": {"wavelength_nm": 410, "reflectance_percent": 35}, "interband_ε2": {"0.5 eV": 22, "0.75 eV": 36, "1 eV": 15, "1.25 eV": 12, "1.5 eV": 16, "2 eV": 9.7, "3 eV": 9.6, "5 eV": 14}, "plasmonic_quality_−ε1/ε2_at_633_nm": 0.28, "colour_CIELAB": {"L*": 70, "a*": 5, "b*": 5, "C*": 7}, "sunlight_absorbed_by_an_opaque_piece_percent": 42, "daylight_through_a_10_nm_film_percent": 40, "absorption_of_a_small_sphere_in_water_um2_per_um3": {"400 to 700 nm": 18, "700 to 1350 nm": 7.0}, "mean_interband_ε2_from_800_to_2500_nm": 20}, "structure": {"cell": {"a": 6.396}, "sites": [["Sc", "8c", 0.25, 0.25, 0.25], ["Ru", "4a", 0, 0, 0], ["Rh", "4b", 0.5, 0.5, 0.5]], "relaxed_in": "r²SCAN", "starting_structure": "a calculated one from the Materials Project"}, "ground_state": {"method": "r²SCAN", "program": "dft", "energy_above_hull_meV_per_atom": 0, "magnetic_order": "none"}, "notes_on_the_results": {"notes": ["The mean ε₁ first rises through zero at 2.12 eV, but with an ε₂ of 9.3 that is too damped to count as a plasmon. The lowest zero that is sharp, or has little loss, is the plasmon at 10.90 eV.", "Up to 8 eV, the mean ε₂ of the transitions between bands has local peaks of 36 at 0.7 eV, 16 at 1.5 eV and 22 at 4.2 eV. It is already over 1 at 0.3 eV, the lowest energy that is looked at, so no onset is given. A clear window, in which it stays under 1 just above the plasmon, is looked for only where the plasmon lies under 5 eV.", "Between 0.5 and 5 eV, a small sphere of it in water absorbs with its most prominent peak at 2.08 eV, where its cross-section for each volume is 22 μm² per μm³ and ε is −0.83 + 9.5i. By 5 eV that cross-section has risen further, to 38. The sphere's plasmon needs ε₁ near −3.5 and a small ε₂."]}, "run_times": {"this_property": ["r²SCAN single point with independent-particle optics (4 atoms, 1,024 k-points, 41 empty bands, k·p interpolation between the k-points): 2.4 min on 4 vCPUs (Intel Xeon)."]}}